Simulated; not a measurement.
{"formula": "CoRuF5", "space_group": "C2/c", "property": "Bader charges", "method": {"name": "r²SCAN+U (U = 2.3 eV on Co), with Bader's analysis of the density", "program": "our DFT code", "known_error": "In our tests on over 100 crystals, our DFT code's and VASP's mean charges of an element differed by 0.01 e in the median, and by about 0.3 e at most, in perchlorates, where our DFT code's match a calculation with all the electrons."}, "notes": ["A Bader charge is not an oxidation state: in a salt it's usually smaller, and in an alloy it also counts how the atoms share the space.", "Our own script averages the atoms' charges, and gives any maximum of the density on a bond between two like atoms of a non-metal or metalloid to those atoms.", "The remaining notes are on the crystal's structure and ground state.", "r²SCAN+U can choose the wrong magnetic order, or give one to a crystal that really has none."], "caution": "The crystal's structure or ground state is in some doubt; see the notes after the results.", "values": {"mean_charges_e": {"Co": 1.6, "Ru": 1.84, "F": -0.69}, "mean_basin_volumes_Å3": {"Co": 9.5, "Ru": 12.7, "F": 13.8}}, "structure": {"cell": {"a": 8.572, "b": 6.304, "c": 7.428, "beta": 114.78}, "sites": [["Co", "4e", 0, 0.4719, 0.25], ["Ru", "4a", 0, 0, 0], ["F", "4e", 0, 0.1315, 0.25], ["F", "8f", 0.0295, 0.3055, 0.961], ["F", "8f", 0.2513, 0.4557, 0.3577]], "relaxed_in": "r²SCAN+U (U = 2.3 eV on Co)", "starting_structure": "a calculated one from the Alexandria database"}, "ground_state": {"method": "r²SCAN+U", "program": "our DFT code", "energy_above_hull_meV_per_atom": 75, "magnetic_order": "antiferromagnetic", "kind_of_order_is_decided_in_this_method": false}, "notes_on_the_results": {"notes": ["The remaining notes are on the crystal's structure and ground state.", "The magnetic order is undecided, since the lowest states are too close to rank with confidence.", "The gap depends on the order: in r²SCAN+U and on the same k-points, another state, with a net moment of 4.0 μB per formula unit, has a gap that is 0.14 eV narrower.", "The crystal has moments on Ru, which has no U, and in our tests on such compounds the gap in r²SCAN+U was typically a third of HSE06's.", "The ground state leaves out spin–orbit coupling, which is strong on Ru, and can change or remove the moments, and with them the order and any gap."]}, "run_times": {"this_property": ["Our DFT code, r²SCAN+U single point with Bader charges (28 atoms, 128 k-points, spin-polarised): 92 s on 16 vCPUs (AMD EPYC)."]}}